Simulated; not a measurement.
{"formula": "LaScO3", "space_group": "Pnma", "property": "refractive index and optical absorption", "method": {"name": "r²SCAN by independent particles, moved to HSE06's gap, without excitons, local fields, phonons or spin–orbit coupling", "program": "dft", "known_error": "In our tests on 54 crystals with direct gaps over 1.2 eV, it missed the refractive index measured below the gap by 3% on average, while Abbe numbers were about a quarter too high, and absorption near the edge was often only half the measured."}, "notes": ["r²SCAN misplaces the f levels of La, so the transitions from or to them are unreliable.", "The remaining notes are on the crystal's structure and ground state.", "The gap in r²SCAN is typically 20 to 30% too narrow, by our tests."], "structure": {"cell": {"a": 5.795, "b": 8.097, "c": 5.678}, "sites": [["La", "4c", 0.0439, 0.25, 0.4891], ["Sc", "4a", 0, 0, 0], ["O", "4c", 0.4678, 0.25, 0.5979], ["O", "8d", 0.2041, 0.5521, 0.7042]], "relaxed_in": "r²SCAN", "starting_structure": "a measured one from the Crystallography Open Database"}, "values": {"refractive_index_at_long_wavelengths": 2.04, "electronic_permittivity": 4.17, "refractive_index_at_589_nm": 2.08, "refractive_index_at_589_nm_by_polarisation": {"along a": 2.08, "along b": 2.06, "along c": 2.1}, "birefringence_at_long_wavelengths": 0.034, "birefringence_at_589_nm": 0.036, "abbe_number": 42, "onset_of_direct_absorption_at_1_per_μm_eV": 6.03, "onset_above_band_gap_eV": 0.18, "onset_of_direct_absorption_at_10_per_μm_eV": 6.31, "direct_absorption_at_589_nm_per_μm": 0, "efficiency_of_an_ideal_solar_cell_0.5_μm_thick_by_direct_absorption_percent": 0.0}, "measured": ["The measured optical gap is 5.72 eV, from extrapolating the direct absorption edge, at an unstated temperature, by spectroscopic ellipsometry, on a film, taken here to be of the form with space group Pnma (Christen et al., Applied Physics Letters, 2006).", "A measured optical gap includes the effect of vibrations, which usually narrow it, by as much as 1 eV in the widest gaps. The exciton's binding lowers it too, and only some calculations include that. It can lie above a calculated one where the gap is indirect or forbidden, or where it is read from a Tauc plot, which depends on the kind of transition that is assumed.", "Measured on LaScO3 (Pnma): refractive index 2.15 (film, ellipsometry at 400 nm).", "Measured on LaScO3 (Pnma): refractive index 2.11 (film, ellipsometry at 400 nm)."], "ground_state": {"method": "r²SCAN", "program": "dft", "energy_above_hull_meV_per_atom": 0, "magnetic_order": "none"}, "notes_on_the_results": {"notes": ["Every transition is moved up by 1.35 eV, which makes the least direct gap 5.85 eV, as in HSE06. That is also its band gap.", "The transition across r²SCAN's least direct gap, at Γ, is weak: its Kane energy 2|p|²/m is 0.40 eV, as a mean over polarisations (0.99 along a, 0.22 along b and 0.00 along c). That is summed over the 2 transitions within about 0.03 eV of the lowest. The first transition at that point whose mean Kane energy is 1 eV or more lies 0.38 eV higher.", "Some polarisation reaches 1 per μm at 5.92 eV, and at 6.14 eV all of them do, a spread of 0.21 eV. By axis, it is first reached at 5.92 eV along a, 6.03 eV along b and 6.14 eV along c.", "Up to 13 eV, the mean ε₂, smoothed, has peaks of 6.0 at 7.4 eV, 6.8 at 9.7 eV and 6.9 at 10.8 eV.", "The onsets share the error of HSE06's gap. In our tests on crystals other than halides to which it gave 4 to 6 eV, HSE06 missed 14 measured band gaps by 0.4 eV on average, nearly always too narrow, and 28 edges of absorption by as much, either way."]}, "run_times": {"this_property": ["HSE06 single point with band energies (20 atoms, 24 k-points, bands at 4 k-points): 1.7 min on 16 vCPUs (Intel Xeon).", "r²SCAN single point with independent-particle optics, 2 runs (20 atoms, 72 k-points): 16 s (1 k-point for the optics, 103 empty bands) and 5.5 min (127 empty bands) on 4 vCPUs (AMD EPYC).", "Together these used 50 vCPU-minutes."]}}